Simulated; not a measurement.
{"formula": "Mg2SnO4", "space_group": "Imma", "property": "point defect", "of": {"defect": "Al on Mg's site", "site": ["Mg", "4c", 0.25, 0.25, 0.25]}, "method": {"name": "HSE06 supercell at one k-point, with the atoms held where r²SCAN left them after a search in PBEsol, and corrected for its size", "program": "VASP 6.6.1, with our DFT code for the band gap and the permittivities, and pydefect 0.10.1 for the correction"}, "notes": ["Charges from +1 to −1 were calculated, in a supercell of 84 atoms whose images lie 10.5 Å apart. There, at one mean-value k-point, away from Γ, VASP relaxed twelve defect structures with PBEsol, and then, with r²SCAN, the best at each charge that the defect held. A relaxation stops, often at its first step in the second functional, once it is predicted to gain under 4 meV more in the first or 8 meV in the second, and that gain is counted. One that runs out of steps may have up to 50 meV left. The size correction (after Kumagai and Oba) uses a static permittivity of 7.5 to 8.8 by axis. Of two sites it is on the one that is lowest at a charge of +1, by 0.38 eV in PBEsol. Its other charges were started only there, and on another site its levels may differ.", "VASP then ran HSE06 on three of the defect's structures and on the perfect cell, with the atoms held. Those are the states that were stable in r²SCAN or might become so, and the hybrid hasn't tested any other charge. The valence-band top is the perfect cell's highest level, moved by r²SCAN's step from its k-point to the true top, and the gap of 4.5 eV is HSE06's by our DFT code. These values leave out spin–orbit coupling, which hardly changes the ground state's gap.", "Only the nearest neighbours are listed, so longer bonds may be left out.", "The remaining notes are on the crystal's structure and ground state.", "The gap in r²SCAN is typically 20 to 30% too narrow, by our tests."], "caution": "Some of these results are doubtful; see the notes after them.", "values": {"host_band_gap_eV": 4.48, "stable_charges": [1, 0], "transition_levels": [{"charges": "+1/0", "above_valence_band_eV": 4.41, "below_conduction_band_eV": 0.07, "kind": "shallow donor"}]}, "structure": {"cell": {"a": 6.046, "b": 6.216, "c": 8.596}, "sites": [["Mg", "4c", 0.25, 0.25, 0.25], ["Mg", "4e", 0, 0.25, 0.6371], ["Sn", "4a", 0, 0, 0], ["O", "8h", 0, 0.0181, 0.2357], ["O", "8i", 0.2334, 0.25, 0.0037]], "relaxed_in": "r²SCAN", "starting_structure": "a calculated one from the Materials Project"}, "ground_state": {"method": "r²SCAN", "program": "our DFT code", "energy_above_hull_meV_per_atom": 10, "magnetic_order": "none"}, "notes_on_the_results": {"notes": ["As the Fermi level rises through the gap, the defect's charge goes from +1 to 0. (+1/0) is shallow: no deeper state of its electron was found, and a hydrogen-like model with a calculated band mass of 0.33 free-electron masses binds it by roughly 0.069 eV. No negative state was found to be stable in the gap.", "Counting from the valence-band top, the study from r²SCAN's energies, in the same gap, has (+1/0) shallow, about 0.069 eV from the conduction-band bottom by a hydrogen-like model.", "At a charge of +1, it has 6 O at 1.95 to 1.99 Å, where Mg had 6 O at 2.09 to 2.12 Å.", "At a charge of −1 the extra electrons spread widely from each of the search's usual starting structures that settled in PBEsol, whose conduction band lies too low. So four distorted starting structures were relaxed again at a k-point where that band lies 0.92 eV higher. The lowest structure that kept those electrons localised was relaxed in r²SCAN at the usual k-point, and kept them there too.", "These further numbers aren't settled. Another state at a charge of 0 isn't counted, since some of the charge is in a band. If it is counted, then by HSE06's own states, at +1 and 0, (+1/0) lies 0.38 eV inside the conduction band. The energy of so spread an electron depends on the cell. At its one k-point, the perfect crystal's lowest empty level lies 0.78 eV above the conduction-band bottom, and the electron gains up to 0.13 eV by exchange with itself.", "A shallow level's depth isn't the hybrid's own, since the model takes its mass and permittivity from the study in r²SCAN. HSE06 often makes so wide a gap too narrow, by a few tenths of an eV or, in the widest, by over 2 eV, so levels may lie further from one edge or both than is given, and one just inside the true gap may be missed.", "The remaining notes are on the crystal's structure and ground state.", "The crystal lies 10 meV per atom above another structure of this formula, one from Alexandria in space group P4_122."], "on_the_method": {"known_error": "Twenty donors' levels were 0.13 eV from measured ones on average, but the eight deeper than 0.1 eV were 0.3 off and the worst 1.2."}}, "run_times": {"this_property": ["Our DFT code, r²SCAN single point (14 atoms, 4×4×4 k-mesh): 9 s on 4 vCPUs (AMD EPYC).", "Our DFT code, HSE06 single point with band energies (14 atoms, 3×3×3 k-mesh, bands at 1 k-point): 14 s on 16 vCPUs (AMD EPYC).", "Our DFT code, r²SCAN single point with band energies (14 atoms, 5×5×5 k-mesh, bands at 4 k-points): 11 s on 4 vCPUs (AMD EPYC).", "Our DFT code, r²SCAN DFPT Γ-point phonons, permittivity and Born charges with their ground state (14 atoms, 4×4×4 k-mesh, further k-points of its own for the field's response): 23 s on 16 vCPUs (AMD EPYC).", "pydefect, finite-size charge corrections, 16 runs: 2 to 4 s each on 4 vCPUs (AMD EPYC), summing to 55 s.", "Its runs, timed or not, include those on the perfect crystal, and the semilocal search for the defect's structures."]}}